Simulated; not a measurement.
{"formula": "LaPdGe3", "space_group": "P2/m", "property": "Bader charges", "method": {"name": "r²SCAN, with Bader's analysis of the density", "program": "our DFT code", "known_error": "In our tests on over 100 crystals, our DFT code's and VASP's mean charges of an element differed by 0.01 e in the median, and by about 0.3 e at most, in perchlorates, where our DFT code's match a calculation with all the electrons."}, "notes": ["Sites are numbered by element in the order of the structure's list, and are given only where an element's atoms differ by 0.05 e or more.", "A Bader charge is not an oxidation state: in a salt it's usually smaller, and in an alloy it also counts how the atoms share the space.", "Our own script averages the atoms' charges, and gives any maximum of the density on a bond between two like atoms of a non-metal or metalloid to those atoms.", "Electrons between the atoms, as in an electride, count as an atom's unless the density has a maximum there."], "caution": "The crystal's structure or ground state is in some doubt; see the notes after the results.", "values": {"mean_charges_e": {"La": 1.54, "Pd": -0.79, "Ge": -0.25}, "charges_of_unlike_sites_e": {"Ge1": -0.04, "Ge2": 0.01, "Ge3": -0.72}, "mean_basin_volumes_Å3": {"La": 22.1, "Pd": 20.2, "Ge": 20.8}}, "structure": {"cell": {"a": 4.328, "b": 4.28, "c": 11.515, "beta": 100.78}, "sites": [["La", "2m", 0.1681, 0, 0.335], ["Pd", "2n", 0.4176, 0.5, 0.7796], ["Ge", "2m", 0.3753, 0, 0.8942], ["Ge", "2n", 0.0385, 0.5, 0.1083], ["Ge", "2n", 0.2793, 0.5, 0.5603]], "relaxed_in": "r²SCAN", "starting_structure": "a calculated one from the Alexandria database"}, "ground_state": {"method": "r²SCAN", "program": "our DFT code", "energy_above_hull_meV_per_atom": 32, "magnetic_order": "none"}, "notes_on_the_results": {"notes": ["The remaining notes are on the crystal's structure and ground state.", "Another structure of this formula, one built by analogy with a form of LaNiGe₃, in space group I4mm, lies 30 meV per atom below the crystal."]}, "run_times": {"this_property": ["Our DFT code, r²SCAN single point with Bader charges (10 atoms, 420 k-points): 26 s on 16 vCPUs (Intel Xeon)."]}}